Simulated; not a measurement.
{"formula": "Co2TiSn", "space_group": "Fm-3m", "property": "relaxed structure and ground state", "method": {"name": "B3LYP", "program": "dft", "in_general": "The crystal is relaxed with density functional theory in a plane-wave PAW code, using B3LYP, a hybrid functional that was fitted to molecules, with a fifth of exact exchange, with spin. DFT starts from a learned potential's guess (PET-MAD or PET-OMat) where that lies near the starting structure, and from the starting structure too where the guess goes far. A few collinear magnetic orders are tried wherever a moment survives, and the relaxation keeps the starting symmetry unless such an order lowers it. All this is at 0 K, for perfectly ordered crystals, without zero-point energy, spin–orbit coupling, a Hubbard U or long-range dispersion forces. Here r²SCAN relaxes each crystal first and searches its magnetic orders. B3LYP then relaxes it again on a coarser k-mesh, and its energy is corrected to the usual mesh by the change that r²SCAN shows between the two. In HSE06, where we tested it, that leaves an error of about 2 meV per atom in an insulator, and up to 20 in a metal. Where both functionals give a crystal no moments and a gap of over 0.15 eV, and r²SCAN shows that the coarser mesh displaces its structure, that is corrected in the same way.", "caveats": ["In a magnetic alloy or element, B3LYP has several states of the d orbitals, and one of lower symmetry may lie below this one. In our tests in HSE06 one did in four of eight such metals, by 0.04 to 0.21 eV per atom. Opposed spins can themselves lower the symmetry and reach such a state, so the difference between the two orders may be off by as much.", "The hcp Co that was compared keeps the crystal's symmetry. In our tests in HSE06, a state of its d orbitals with lower symmetry lay up to 0.11 eV per atom below that, though still above fcc Co."]}, "notes": ["In a magnetic alloy or element, B3LYP has several states of the d orbitals, and one of lower symmetry may lie below this one. In our tests in HSE06 one did in four of eight such metals, by 0.04 to 0.21 eV per atom. Opposed spins can themselves lower the symmetry and reach such a state, so the difference between the two orders may be off by as much.", "B3LYP began from r²SCAN's result, and ran on a coarser k-mesh. Its energy is corrected to the usual mesh by the change that r²SCAN shows between the two, which in a metal leaves it uncertain by 5 to 20 meV per atom.", "The hcp Co that was compared keeps the crystal's symmetry. In our tests in HSE06, a state of its d orbitals with lower symmetry lay up to 0.11 eV per atom below that, though still above fcc Co."], "structure": {"cell": {"a": 6.142}, "sites": [["Co", "8c", 0.25, 0.25, 0.25], ["Ti", "4a", 0, 0, 0], ["Sn", "4b", 0.5, 0.5, 0.5]], "relaxed_in": "B3LYP", "starting_structure": "a measured one from the Crystallography Open Database", "before_relaxation": {"space_group": "Fm-3m", "cell": {"a": 6.076}, "sites": [["Co", "8c", 0.25, 0.25, 0.25], ["Ti", "4a", 0, 0, 0], ["Sn", "4b", 0.5, 0.5, 0.5]]}}, "values": {"volume_Å3_per_atom": 14.48, "density_g_per_cm3": 8.15, "band_gap_eV": 0.0, "magnetic_order": "ferrimagnetic", "net_spin_moment_μB_per_formula_unit": 2.0, "largest_atomic_spin_moment_μB": 1.45}, "measured": ["Measured at an unlisted temperature: a = 6.076 Å (Journal of Magnetism and Magnetic Materials 30, 374, 1983; COD 1525529). The relaxed volume is 3.3% larger."], "notes_on_the_results": {"notes": ["Relaxed Co₂TiSn: space group Fm-3m, 4 atoms in the primitive cell, 14.48 Å³ per atom, 8.15 g/cm³", "Neighbours: Co has 4 Ti at 2.66 Å, 4 Sn at 2.66 Å and 6 Co at 3.07 Å. Ti has 8 Co at 2.66 Å and 6 Sn at 3.07 Å. Sn has 8 Co at 2.66 Å and 6 Ti at 3.07 Å.", "Formation energy: −0.315 eV per atom, from ferromagnetic fcc Co (space group Fm-3m; B3LYP puts this form 191 meV per atom lower than hcp Co), hcp Ti (space group P6_3/mmc) and grey Sn (space group Fd-3m).", "Magnetism: ferrimagnetic, with a net moment of 2.00 μB per formula unit (μ₀M = 0.402 T). The moments within atomic spheres, whose radii are about 0.4 of each atom's shortest bond and so grow with it, are Co 1.45, Ti −0.50 μB. r²SCAN searched the magnetic orders from eight collinear starts, and its best with opposed spins was then relaxed in B3LYP too. In B3LYP that lies 94 meV per Co above parallel spins, give or take 40 on these k-meshes. In r²SCAN itself, the best order with opposed spins lies 122 meV per Co above parallel spins.", "r²SCAN had relaxed the crystal to 13.88 Å³ per atom.", "Band gap (B3LYP): none, so it is a metal."]}, "run_times": {"this_calculation": ["r²SCAN single point, 13 runs: from 3 s (4 atoms, 8×8×8 k-mesh, light settings) to 16 s (8 atoms, 720 k-points, spin-polarised) on 4 vCPUs (AMD EPYC), summing to 99 s.", "r²SCAN single point, 2 runs (spin-polarised): 11 s (8 atoms, 864 k-points) and 12 s (16 atoms, 384 k-points) on 16 vCPUs (AMD EPYC).", "r²SCAN relaxation (4 atoms, 9×9×9 k-mesh, spin-polarised, 4 steps): 8 s on 4 vCPUs (AMD EPYC).", "r²SCAN relaxation, 5 runs (spin-polarised): from 18 s (8 atoms, 392 k-points, 5 steps) to 54 s (16 atoms, 243 k-points, 6 steps) on 16 vCPUs, summing to 2.4 min.", "r²SCAN single point (4 atoms, 8×8×8 k-mesh, spin-polarised, light settings): 4 s on 4 vCPUs (AMD EPYC).", "B3LYP single point, 6 runs (spin-polarised): from 63 s (4 atoms, 432 k-points) to 4.5 min (8 atoms, 216 k-points) on 16 vCPUs, summing to 15 min.", "B3LYP relaxation, 2 runs (spin-polarised, 4 steps): 4.9 min (4 atoms, 432 k-points) and 8.1 min (8 atoms, 216 k-points) on 16 vCPUs.", "Together these used 8.3 vCPU-hours."]}}